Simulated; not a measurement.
{"formula": "CsAg5Te3", "space_group": "P4_2/mnm", "property": "relaxed structure and ground state", "method": {"name": "BLYP", "program": "dft", "in_general": "The crystal is relaxed with density functional theory in a plane-wave PAW code, using BLYP, a GGA functional, with spin. DFT starts from a learned potential's guess (PET-MAD or PET-OMat) where that lies near the starting structure, and from the starting structure too where the guess goes far. A few collinear magnetic orders are tried wherever a moment survives, and the relaxation keeps the starting symmetry unless such an order lowers it. All this is at 0 K, for perfectly ordered crystals, without zero-point energy, spin–orbit coupling, a Hubbard U or long-range dispersion forces.", "caveats": ["Spin–orbit coupling, which is left out, may narrow or close this gap. In our tests on 257 tellurides, pooled over methods from PBE and r²SCAN to hybrids and G₀W₀, it took 0.2 eV off the gap in the median, and up to 0.6."]}, "values": {"volume_Å3_per_atom": 33.05, "density_g_per_cm3": 5.89, "formation_energy_eV_per_atom": -0.325, "band_gap_eV": 0.31, "least_direct_gap_eV": 0.31, "magnetic_order": "none"}, "structure": {"cell": {"a": 15.548, "c": 4.921}, "sites": [["Cs", "4f", 0.1137, 0.1137, 0], ["Ag", "4g", 0.1754, 0.8246, 0], ["Ag", "8i", 0.0219, 0.3639, 0], ["Ag", "8i", 0.2122, 0.4354, 0], ["Te", "4f", 0.3901, 0.3901, 0], ["Te", "8i", 0.1643, 0.6196, 0]], "relaxed_in": "BLYP", "starting_structure": "a measured one from the Crystallography Open Database", "before_relaxation": {"space_group": "P4_2/mnm", "cell": {"a": 14.672, "c": 4.601}, "sites": [["Cs", "4f", 0.1133, 0.1133, 0], ["Ag", "4g", 0.1762, 0.8238, 0], ["Ag", "8i", 0.0177, 0.3955, 0], ["Ag", "8i", 0.2142, 0.4184, 0], ["Te", "4f", 0.4003, 0.4003, 0], ["Te", "8i", 0.1721, 0.6154, 0]]}}, "measured": ["Measured at an unlisted temperature: a = 14.672 Å and c = 4.601 Å (Li et al., Journal of Alloys and Compounds, 1995; COD 1509919). The relaxed volume is 20.1% larger. In the measured cell, the relaxed fractional coordinates put the farthest atom 0.47 Å from its measured place. One Ag atom's 8 nearest Ag in the measured crystal lie at a mean of 3.13 Å, and in the relaxed one the same atoms lie at a mean of 3.64 Å. One Ag atom's 4 nearest Te in the measured crystal lie at a mean of 2.93 Å, and in the relaxed one the same atoms lie at a mean of 3.02 Å. Either the calculation or the measurement may be at fault, since published coordinates are often much less sure than the cell."], "notes_on_the_results": {"notes": ["Relaxed CsAg₅Te₃: space group P4_2/mnm, 36 atoms in the primitive cell, 33.05 Å³ per atom, 5.89 g/cm³", "Neighbours: Cs has 8 Ag (2 at 4.14, 4 at 4.59 and 2 at 4.60 Å), 8 Te (4 at 4.24 and 4 at 4.26 Å) and 3 Cs (2 at 4.92 and 1 at 5.00 Å) [CsTe₈ cube]. Ag1 has 4 Te (2 at 2.85 and 2 at 3.19 Å, the nearest two 119° apart), 4 Ag at 3.47 Å and 2 Cs at 4.60 Å [AgTe₄ tetrahedron, uneven bonds, angles 96 to 119°; 2 more Ag at 4.24 Å]. Ag2 has 3 Te (1 at 2.91 and 2 at 2.92 Å), 3 Ag (2 at 3.04 and 1 at 3.16 Å) and 1 Cs at 4.14 Å [4 more Ag at 3.90 Å]. Ag3 has 4 Te (1 at 2.85, 1 at 2.96 and 2 at 3.25 Å) and 5 Ag (2 at 3.04, 1 at 3.16 and 2 at 3.47 Å) [AgTe₄ tetrahedron, uneven bonds, angles 99 to 119°]. Te1 has 4 Ag at 2.85 Å and 4 Cs at 4.26 Å. Te2 has 7 Ag at 2.91 to 3.25 Å and 2 Cs at 4.24 Å.", "DFT ends in this structure from a learned potential's guess, which lay near the starting structure.", "Formation energy: −0.325 eV per atom, from bcc Cs (space group Im-3m), fcc Ag (space group Fm-3m) and trigonal Te (space group P3_121).", "Magnetism: no moments survive from a start with parallel spins.", "Band gap (BLYP): 0.31 eV, direct, at Γ. Spin–orbit coupling, which is left out, may narrow or close this gap. In our tests on 257 tellurides, pooled over methods from PBE and r²SCAN to hybrids and G₀W₀, it took 0.2 eV off the gap in the median, and up to 0.6."]}, "run_times": {"this_calculation": ["The learned potential PET-MAD, first guess at the structure, which DFT may not use (36 atoms): 12 s on 4 vCPUs (AMD EPYC).", "BLYP single point, 4 runs (36 atoms): from 29 s (12 k-points, light settings) to 1.8 min (12 k-points, spin-polarised) on 4 vCPUs (AMD EPYC), summing to 4.1 min.", "BLYP relaxation, 2 runs (36 atoms): 18 s (16 k-points, 2 steps) and 76 s (40 k-points, 10 steps) on 16 vCPUs.", "BLYP single point with band energies (36 atoms, 20 k-points, bands at 39 k-points): 55 s on 16 vCPUs (Intel Xeon).", "BLYP single point with band energies (36 atoms, 20 k-points, bands at 3 k-points): 44 s on 4 vCPUs (AMD EPYC).", "Together these used 60 vCPU-minutes."]}}